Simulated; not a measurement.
{"formula": "Sc2MgCo2", "space_group": "Immm", "property": "orbital make-up of the electronic states", "method": {"name": "r²SCAN, with Löwdin's projections of the states", "program": "our DFT code", "known_error": "In our tests on 61 crystals, our DFT code and VASP agreed within 0.05 eV on a centre and 1 point on a share nine times in ten, but another choice of orbitals often changes a share by 10 to 60% of itself, and typically moves a centre by 0.1 eV, or by 0.3 for an early metal's d and 0.7 for a metal's p."}, "notes": ["Our DFT code projects the states on free atoms' orbitals, made orthogonal by Löwdin's method, and our own script averages over energy, so counts and shares are approximate.", "A shell's centre is the mean energy of the middle 80% of its filled states, over all its element's atoms, and its marks are the means around their 10% and 90% points. Its count includes its share of the bonds, so a formally empty shell has one too.", "Energies are from the Fermi level, and states are counted down to −12 eV, or −17 for Sc 3d. A shell may have gaps between its marks, so its centre is a mean and needn't be a level. Weight in a distant band can pull a mark far out, and the centre too.", "Densities of states are of both spins, and are converged to about 5%, except beside narrow peaks and in dips. Those at the Fermi level are averaged over about 0.1 eV, so beside a steep edge they take in its tail.", "The rest of the states lies in shells that aren't named, such as most elements' outer s, or in no orbital, as between the atoms. Most metals' empty p shells aren't projected on, so their neighbours' counts and shares take in part of that weight.", "The d shell of Sc is wide enough to take in part of the neighbours' states, so its weight in the filled states and at the Fermi level can be too high.", "The remaining notes are on the crystal's structure and ground state.", "r²SCAN puts the magnetic metals Cr, Fe and Co too low in energy beside many of their compounds, so one that has been made can seem unstable, most of all where that element is among its competing phases.", "r²SCAN can give a metal moments that are too large, or that the real one lacks, and can choose the wrong order."], "caution": "The crystal's structure or ground state is in some doubt; see the notes after the results.", "values": {"filled_shells": {"Sc 3d": {"electrons_per_atom": 2.0, "centre_eV": -1.7, "lower_mark_eV": -3.4, "upper_mark_eV": -0.4}, "Co 3d": {"electrons_per_atom": 8.0, "centre_eV": -1.78, "lower_mark_eV": -3.0, "upper_mark_eV": -0.7}}, "states_at_the_fermi_level_per_eV_per_atom": 0.48, "mean_states_per_eV_per_atom_in_ranges_from_the_fermi_level": {"−1.5 to 0 eV": 1.2, "−0.3 to 0 eV": 0.69, "0 to 0.3 eV": 0.58, "0 to 1.5 eV": 0.88}, "shares_at_the_fermi_level_percent": {"Sc 3d": 38, "Co 3d": 34, "the rest": 28}, "states_at_the_fermi_level_per_eV_per_atom_of_its_element": {"Sc 3d": 0.46, "Co 3d": 0.41}}, "structure": {"cell": {"a": 4.152, "b": 5.416, "c": 7.553}, "sites": [["Sc", "4i", 0, 0, 0.2925], ["Mg", "2b", 0, 0.5, 0.5], ["Co", "4g", 0, 0.2979, 0]], "relaxed_in": "r²SCAN", "starting_structure": "a calculated one from the Alexandria database"}, "ground_state": {"method": "r²SCAN", "program": "our DFT code", "energy_above_hull_meV_per_atom": 137, "magnetic_order": "antiferromagnetic"}, "notes_on_the_results": {"notes": ["Within 1.5 eV of the Fermi level the density of states, per eV and atom and averaged over about 0.1 eV, is highest (1.90) at −1.45 eV. Within 1.5 eV of the Fermi level it is lowest (0.48) at the Fermi level.", "The remaining notes are on the crystal's structure and ground state.", "In its magnetic order, a distortion strains the crystal by up to 0.2%, which is averaged out in the structure that is given."]}, "run_times": {"this_property": ["Our DFT code, r²SCAN single point with density of states (10 atoms, 294 k-points, 1,690-point k-mesh for the density of states, spin-polarised): 44 s on 16 vCPUs (AMD EPYC)."]}}